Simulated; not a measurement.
{"formula": "C8H14Cl4O5Sn2", "space_group": "P-1", "property": "Mössbauer parameters", "of": {"nucleus": "119Sn"}, "method": {"name": "r²SCAN+rVV10", "program": "dft", "known_error": "In our tests its isomer shifts missed 27 measured ones by 0.12 mm/s on average, and its splittings were typically a quarter off, and too large for tin(II)."}, "notes": ["The parameters are for atoms at rest. Velocities are for the γ ray of 23.87 keV. The splitting has the sign of eQVzz, for the excited level's tabulated quadrupole moment Q of −132 mb (Stone, IAEA, INDC(NDS)-0833, 2021). A site's number counts its element's sites in the structure's order.", "The isomer shift is against CaSnO₃ or SnO₂, from the density at the nucleus by a straight line that is fitted to the measured shifts of 27 sites. How well it ranks similar crystals hasn't been tested.", "Spin–orbit coupling is left out, which can move the gradients at and beside Sn. In our tests it moved some heavy elements' by next to nothing, and Bi's in Bi₂Se₃ by over half.", "The remaining notes are on the crystal's structure and ground state.", "In a crystal of molecules, the gap in r²SCAN+rVV10 was typically 35 to 45% narrower than by G₀W₀ in our tests."], "values": {"sites": {"Sn1": {"isomer_shift_mm_per_s": 1.25, "quadrupole_splitting_mm_per_s": 3.75, "Vzz_1e21_V_per_m2": -43.7, "asymmetry": 0.46, "Vzz_axis": "at 89° to its shortest bond (to O)"}, "Sn2": {"isomer_shift_mm_per_s": 1.38, "quadrupole_splitting_mm_per_s": 4.35, "Vzz_1e21_V_per_m2": -51.8, "asymmetry": 0.27, "Vzz_axis": "towards a neighbouring C"}}, "mean_isomer_shift_mm_per_s": 1.31}, "structure": {"cell": {"a": 8.591, "b": 9.541, "c": 10.919, "alpha": 90.93, "beta": 112.45, "gamma": 97.89}, "sites": [["Sn", "2i", 0.0263, 0.1621, 0.4565], ["Sn", "2i", 0.328, 0.0664, 0.796], ["H", "2i", 0.0754, 0.0444, 0.8826], ["H", "2i", 0.1115, 0.7365, 0.3872], ["H", "2i", 0.1294, 0.6197, 0.5164], ["H", "2i", 0.156, 0.237, 0.2728], ["H", "2i", 0.1664, 0.0548, 0.3036], ["H", "2i", 0.1705, 0.2259, 0.8969], ["H", "2i", 0.2738, 0.783, 0.5492], ["H", "2i", 0.2705, 0.109, 1.0186], ["H", "2i", 0.3087, 0.6029, 1.0071], ["H", "2i", 0.3178, 0.1903, 0.4191], ["H", "2i", 0.3553, 0.9142, 0.1981], ["H", "2i", 0.425, 0.5782, 0.6171], ["H", "2i", 0.4579, 0.0947, 0.2403], ["H", "2i", 0.4916, 1.0322, 0.6377], ["C", "2i", 0.1438, 0.7303, 0.4936], ["C", "2i", 0.186, 0.1616, 0.3491], ["C", "2i", 0.2113, 0.6488, 0.9296], ["C", "2i", 0.1951, 0.1174, 0.9142], ["C", "2i", 0.2862, 0.7883, 0.893], ["C", "2i", 0.362, 0.3733, 0.6849], ["C", "2i", 0.4853, 0.5089, 0.693], ["C", "2i", 0.4728, -0.0158, 0.257], ["O", "2i", 0.1291, 0.0402, 0.6117], ["O", "2i", 0.2084, 0.8317, 0.7797], ["O", "2i", 0.2291, 0.3543, 0.5823], ["O", "2i", 0.4157, 0.8572, 0.9787], ["O", "2i", 0.41, 0.2942, 0.7786], ["Cl", "2i", 0.0629, 0.6938, 0.9966], ["Cl", "2i", 0.1119, 0.5222, 0.7912], ["Cl", "2i", 0.3434, 0.5452, 0.3403], ["Cl", "2i", 0.4388, 0.3929, 0.1503]], "relaxed_in": "r²SCAN+rVV10", "starting_structure": "a measured one from the Crystallography Open Database"}, "ground_state": {"method": "r²SCAN+rVV10", "program": "dft", "energy_above_hull_meV_per_atom": 265, "magnetic_order": "none"}, "notes_on_the_results": {"notes": ["By Löwdin's projections, Sn1's valence shell holds 1.02 s and 1.51 p electrons, of which the p orbital along the axis of Vzz holds 0.66 electrons, and the two across it 0.42 each on average; Sn2's valence shell holds 1.04 s and 1.48 p electrons, of which the p orbital along the axis of Vzz holds 0.66 electrons, and the two across it 0.41 each on average. These counts move charge from anions to cations, so they compare only between sites with like neighbours, and to about 0.03 electron. In our tests such counts followed large changes of a gradient, but not always those of about 10%. In a few test crystals an s electron was worth about +3.6 mm/s of shift, and a p electron −0.4.", "The remaining notes are on the crystal's structure and ground state.", "Its volume ends 6% smaller than in the measured structure from which it began. The calculation leaves out thermal and zero-point expansion."]}, "run_times": {"this_property": ["r²SCAN+rVV10 single point with electric field gradients (66 atoms, 48 k-points): 56 s on 16 vCPUs (Intel Xeon).", "r²SCAN+rVV10 single point (66 atoms, 48 k-points): 61 s on 16 vCPUs (Intel Xeon).", "Together these used 31 vCPU-minutes."]}}